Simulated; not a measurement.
{"formula": "CrTeS", "space_group": "P3m1", "property": "optical response and colour of a metal", "method": {"name": "r²SCAN+rVV10", "program": "dft", "known_error": "In our tests on 21 metals, its reflectance near 633 nm missed the measured one by 4 percentage points in the median, but by 19 to 28 in copper, TiN and AuAl₂, and in an earlier test by 38 in VN."}, "notes": ["The spectrum is that of independent particles, without local fields or spin–orbit coupling. The free electrons' damping isn't calculated, but taken as 0.1 eV. The transitions between bands are smeared by 0.1 eV, and their lifetimes, which would smooth peaks and dips, are left out.", "A reflectance is a flat surface's at normal incidence, and the colour is that of its mirror reflection in daylight. They and ε are means over polarisations. The film is free-standing and has that mean ε, and the sunlight is AM1.5G. The sphere is far smaller than the wavelength, and a value for a range is a mean over photon energy. The dip is the lowest clear local minimum from 390 to 750 nm, and its place is only rough.", "These are the figures of the magnetic order that is given, and can change much with that order. The plasma energy and colour can be far off if the moments are false. Local fields would change ε most for light polarised perpendicular to its layers.", "The lowest plasmon is taken as the first energy at which ε₁ rises through zero with an ε₂ under 2, or under 5 if that zero is sharp. The strongest peak of energy loss can lie far higher. Over 8 eV ε₁ often grazes zero, so the plasmon can be many eV wide, and another zero could have counted. Its energy hasn't been tested against measurement.", "The remaining notes are on the crystal's structure and ground state.", "Without a U, r²SCAN+rVV10 can turn an insulating sulfide or selenide with moments into a metal, as r²SCAN did GaV₄S₈ in our tests, though most such metals had no gap in HSE06 either.", "r²SCAN+rVV10 can give a metal moments that are too large, or that the real one lacks, and can choose the wrong order.", "r²SCAN's large moments on Cr made several metals' volumes over 5% too large in our tests."], "structure": {"cell": {"a": 3.476, "c": 6.317}, "sites": [["Cr", "1a", 0, 0, 0], ["Te", "1b", "1/3", "2/3", 0.304], ["S", "1c", "2/3", "1/3", 0.8152]], "relaxed_in": "r²SCAN+rVV10", "starting_structure": "a calculated one from the Alexandria database"}, "values": {"unscreened_plasma_energy_of_free_electrons_eV": 3.91, "least_unscreened_plasma_energy_over_polarisations_eV": 1.46, "polarisation_of_plasmon_and_onset": "across c", "lowest_plasmon_eV": 19.55, "interband_onset_eV": 0.31, "reflectance_percent": {"450 nm": 38, "550 nm": 40, "633 nm": 41, "650 nm": 40}, "permittivity_at_633_nm": {"ε1": 3.9, "ε2": 11}, "dip_in_reflectance": {"wavelength_nm": 410, "reflectance_percent": 35}, "interband_ε2": {"0.5 eV": 6.8, "0.75 eV": 18, "1 eV": 15, "1.25 eV": 9.7, "1.5 eV": 13, "2 eV": 10, "3 eV": 8.3, "5 eV": 5.7}, "colour_CIELAB": {"L*": 70, "a*": 0, "b*": 3, "C*": 3}, "sunlight_absorbed_by_an_opaque_piece_percent": 56, "daylight_through_a_10_nm_film_percent": 40, "width_of_hyperbolic_range_eV": 0.19, "absorption_of_a_small_sphere_in_water_um2_per_um3": {"400 to 700 nm": 16, "700 to 1350 nm": 7.2}, "mean_interband_ε2_from_800_to_2500_nm": 13}, "ground_state": {"method": "r²SCAN+rVV10", "program": "dft", "energy_above_hull_meV_per_atom": 114, "magnetic_order": "ferromagnetic"}, "notes_on_the_results": {"notes": ["The free electrons' plasma energy is 3.91 eV (4.7 across c and 1.5 along c). The plasmon is given for light polarised across c, where the crystal conducts best. That polarisation's ε₁ first rises through zero at 1.31 eV, but with an ε₂ of 15 that is too damped to count as a plasmon. The lowest zero that is sharp, or has little loss, is the plasmon at 19.55 eV.", "Up to 8 eV, the mean ε₂ of the transitions between bands has local peaks of 18 at 0.8 eV, 13 at 1.5 eV and 9.9 at 3.4 eV. For light polarised across c, the ε₂ of the transitions between bands first reaches 1 at 0.31 eV. A clear window, in which it stays under 1 just above the plasmon, is looked for only where the plasmon lies under 5 eV.", "At 633 nm, by axis, ε is 0.99 + 14i across c and 9.7 + 4.3i along c. Depending on the polarisation, it reflects 46% across c and 29% along c, a contrast of 17 points.", "The absorption of a small sphere of it in water has no strong, clear peak between 0.5 and 5 eV, but rises to 67 μm² per μm³ by 5 eV. The sphere's plasmon needs ε₁ near −3.5 and a small ε₂.", "From 0.42 eV to 0.61 eV the crystal is hyperbolic: ε₁ is negative for one polarisation and positive for another, and in both larger in size than ε₂. The loss matters least at 0.46 eV, where ε is −66 + 29i across c and 6.1 + 2.6i along c. Its lower end is set by the positive ε₁, and just beyond it ε is 3.0 + 3.1i along c. Its upper end is set by the negative ε₁, and just beyond it ε is −24 + 25i across c."]}, "run_times": {"this_property": ["r²SCAN+rVV10 single point with independent-particle optics (3 atoms, 3,600 k-points, 45 bands, k·p interpolation between the k-points, spin-polarised): 26 s on 16 vCPUs (AMD EPYC)."]}}